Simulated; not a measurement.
{"formula": "As2Se3", "space_group": "C2/m", "property": "a dopant's or impurity's charge states, levels and formation energy", "of": {"defect": "Ta on As's site", "site": ["As", "4i", 0.2954, 0, 0.8623]}, "series": ["Guests on As's site in As2Se3 (C2/m)", "Ta on As's site in different crystals"], "results": {"r²SCAN+rVV10": {"method": {"name": "r²SCAN+rVV10 supercell at one k-point, searched from several starting structures in PBEsol, corrected for its size, and set against HSE06's band edges", "program": "VASP 6.6.1 for the supercells and the alignment of the band edges, and our DFT code for the host's permittivities, gap in HSE06 and competing phases, with our own scripts for the search, the relaxations and the size correction", "known_error": "As it's run here, against 33 measured levels of 4d and 5d metals on a site (21 in Si or Ge), this method was 0.18 eV off on average, or 14% of the gap (35% at worst), and mostly too high, where guessing mid-gap is 26% off. Any that it didn't find in the gap (5) count as at its edge. That passed our mark. For impurities of all sorts it missed our pass mark in Ge, since it lacked over a fifth of the levels and it often mistook the change from one guest to another: 29 levels were 24% of the gap off on average, and mostly too high. The tests of the method as it's run here weren't blind: the calculation, and our rules for which values count, were refined after results on those cases had been seen, though nothing was fitted to them. Formation energies were checked only for 8 interstitial 3d metals in Si, and were 0.43 eV (16%) from measured ones on average, and mostly too low.", "formation_energies": "They are VASP's, and aren't shifted to our DFT code's, since no repeat in that code gave one. Only one of the host's elements is set by our DFT code's formation energy of the host. VASP's PAW files here are lighter, and on 247 binary compounds such files' formation energies differed from our DFT code's by 2% on average, but by up to 0.6 eV an ion in oxides."}, "values": {"stable_charges": null, "transition_levels": null, "formation_energy_with_fermi_level_at_valence_band_top_eV": null, "formation_energy_with_fermi_level_in_mid_gap_eV": null}}, "HSE06": {"method": {"name": "HSE06 supercell at one k-point, with the atoms relaxed from where r²SCAN+rVV10 left them after a search in PBEsol, and corrected for its size", "program": "Our DFT code, after the semilocal runs in VASP 6.6.1, with our own scripts for the search, the relaxations and the size correction", "known_error": "As it's run here, against 33 measured levels of 4d and 5d metals on a site (21 in Si or Ge), this method was 0.12 eV off on average, or 10% of the gap (32% at worst), and mostly too high, where guessing mid-gap is 26% off. Any that it didn't find in the gap (6) count as at its edge. That passed our mark. For impurities of all sorts it missed our pass mark in Ge, since it lacked over a fifth of the levels and it often mistook the change from one guest to another: 30 levels were 24% of the gap off on average, and mostly too high. The tests of the method as it's run here weren't blind: the calculation, and our rules for which values count, were refined after results on those cases had been seen, though nothing was fitted to them."}, "values": {"stable_charges": null, "transition_levels": null}}, "DD-RSH-CAM": {"method": {"name": "DD-RSH-CAM supercell at one k-point, with the atoms relaxed from where r²SCAN+rVV10 left them after a search in PBEsol, and corrected for its size", "program": "Our DFT code, after the semilocal runs in VASP 6.6.1, with our own scripts for the search, the relaxations and the size correction", "known_error": "As it's run here, against 31 measured levels of 4d and 5d metals on a site (21 in Si or Ge), this method was 0.17 eV off on average, or 13% of the gap (32% at worst), and mostly too high, where guessing mid-gap is 25% off. Any that it didn't find in the gap (6) count as at its edge. That passed our mark. It gave no value for 2 more. For impurities of all sorts it missed our pass mark in Ge, since it lacked over a fifth of the levels and it often mistook the change from one guest to another: 30 levels were 23% of the gap off on average, and mostly too high. The tests of the method as it's run here weren't blind: the calculation, and our rules for which values count, were refined after results on those cases had been seen, though nothing was fitted to them."}, "values": {"stable_charges": null, "transition_levels": null}}}, "explaining_quantities": {"about": "These are for the first supercell, and the charges that came out stable, except those whose energy is only an estimate. Each functional relaxes from the last one's structure, and stops once it's predicted to gain under 8 meV more (16 in r²SCAN, after its first step), so distances may be a few hundredths of an Å off its own minimum, or still the last one's. One k-point can split bonds that should be equal, by as much as 6% for a soft centre in a narrow gap, and so a splitting of that size doesn't show a real distortion. A guest's move off its site may be false too. Orbitals are Kohn–Sham ones at the supercell's one k-point, which misses the band edges, and count from that functional's own valence-band top with no correction for the cell's charge, so they aren't transition levels. The nearest atoms needn't all be bonded.", "host_band_edges_on_r²SCAN+rVV10's_structure_with_the_mean_potentials_aligned": {"r²SCAN+rVV10": {"valence_band_top_eV": 0.0, "conduction_band_bottom_eV": 0.74}, "HSE06": {"valence_band_top_eV": -0.15, "conduction_band_bottom_eV": 0.91}}, "r²SCAN+rVV10": {"moments_and_shares": "within VASP's atomic spheres", "nearest_atoms_of_the_replaced_atom_Å": {"Se": [2.53, 2.61, 2.61, 2.76, 2.76, 2.83]}, "by_charge": {"+2": {"is_settled": false, "nearest_atoms_Å": {"Se": [2.46, 2.55, 2.55, 2.67, 2.67, 2.67]}, "guest_off_its_site_Å": 0.04, "largest_move_of_a_host_atom_Å": 0.15, "the_cell's_moment_μB": 0, "highest_filled_orbital": {"eV": -0.15, "percent_on_the_guest": 2}, "lowest_empty_orbital": {"eV": 0.95, "percent_on_the_guest": 31}}, "0": {"is_settled": false, "nearest_atoms_Å": {"Se": [2.43, 2.5, 2.57, 2.67, 2.67, 2.7]}, "guest_off_its_site_Å": 0.19, "the_cell's_moment_μB": 0, "highest_filled_orbital": {"eV": 0.08, "percent_on_the_guest": 7}, "lowest_empty_orbital": {"eV": 0.94, "percent_on_the_guest": 17}}, "-2": {"is_settled": false, "nearest_atoms_Å": {"Se": [2.58, 2.62, 2.65, 2.66, 2.72, 2.74], "As": [2.59, 2.82]}, "guest_off_its_site_Å": 0.6, "largest_move_of_a_host_atom_Å": 0.99, "the_cell's_moment_μB": 0, "highest_filled_orbital": {"eV": 0.11, "percent_on_the_guest": 7}, "lowest_empty_orbital": {"eV": 1.01, "percent_on_the_guest": 17}}}}, "HSE06": {"moments_and_shares": "Hirshfeld's and Voronoi's, in our DFT code", "nearest_atoms_of_the_replaced_atom_Å": {"Se": [2.51, 2.6, 2.6, 2.76, 2.76, 2.83]}, "by_charge": {"+2": {"is_settled": false, "nearest_atoms_Å": {"Se": [2.42, 2.55, 2.55, 2.66, 2.66, 2.67]}, "guest_off_its_site_Å": 0.02, "largest_move_of_a_host_atom_Å": 0.17, "the_cell's_moment_μB": 0, "highest_filled_orbital": {"eV": -0.17, "percent_on_the_guest": 1}, "lowest_empty_orbital": {"eV": 1.33, "percent_on_the_guest": 19}}, "-2": {"is_settled": false, "nearest_atoms_Å": {"As": [2.57, 2.81], "Se": [2.57, 2.61, 2.63, 2.64, 2.71, 2.73]}, "guest_off_its_site_Å": 0.6, "the_cell's_moment_μB": 0, "highest_filled_orbital": {"eV": 0.06, "percent_on_the_guest": 4}, "lowest_empty_orbital": {"eV": 1.36, "percent_on_the_guest": 9}}}}, "DD-RSH-CAM": {"moments_and_shares": "Hirshfeld's and Voronoi's, in our DFT code", "nearest_atoms_of_the_replaced_atom_Å": {"Se": [2.52, 2.6, 2.6, 2.76, 2.76, 2.82]}, "by_charge": {"+2": {"is_settled": false, "nearest_atoms_Å": {"Se": [2.44, 2.55, 2.55, 2.67, 2.67, 2.67]}, "guest_off_its_site_Å": 0.03, "largest_move_of_a_host_atom_Å": 0.16, "the_cell's_moment_μB": 0, "highest_filled_orbital": {"eV": -0.17, "percent_on_the_guest": 2}, "lowest_empty_orbital": {"eV": 1.22, "percent_on_the_guest": 23}}, "0": {"is_settled": false, "nearest_atoms_Å": {"Se": [2.43, 2.51, 2.56, 2.65, 2.67, 2.67]}, "guest_off_its_site_Å": 0.2, "largest_move_of_a_host_atom_Å": 0.7, "the_cell's_moment_μB": 0, "highest_filled_orbital": {"eV": 0.04, "percent_on_the_guest": 5}, "lowest_empty_orbital": {"eV": 1.21, "percent_on_the_guest": 12}}, "-2": {"is_settled": false, "nearest_atoms_Å": {"Se": [2.58, 2.62, 2.63, 2.65, 2.71, 2.73], "As": [2.58, 2.81]}, "guest_off_its_site_Å": 0.59, "largest_move_of_a_host_atom_Å": 1.02, "the_cell's_moment_μB": 0, "highest_filled_orbital": {"eV": 0.08, "percent_on_the_guest": 4}, "lowest_empty_orbital": {"eV": 1.26, "percent_on_the_guest": 11}}}}}, "structure": {"host": {"relaxed_in": "r²SCAN+rVV10", "relaxed_by": "our DFT code", "cell": {"a": 13.681, "b": 3.733, "c": 9.505, "beta": 94.74}, "sites": [["As", "4i", 0.1153, 0, 0.4327], ["As", "4i", 0.2954, 0, 0.8623], ["Se", "4i", 0.131, 0, 0.966], ["Se", "4i", 0.2728, 0, 0.3345], ["Se", "4i", 0.4666, 0, 0.7111]], "starting_structure": "a measured one from the Crystallography Open Database"}, "defect_in_r²SCAN+rVV10": {"supercell_vectors_Å": [[-0.808, 0.0, 9.471], [6.841, -9.333, 0.016], [6.841, 9.333, 0.016]], "the_16_nearest_atoms_from_the_guest_by_charge_Å": {"+2, not settled": [["Se", -2.24, 0.0, 1.03], ["Se", 0.92, -1.81, 1.54], ["Se", 0.93, 1.81, 1.53], ["Se", 2.27, 0.0, -1.41], ["Se", -0.81, 1.83, -1.77], ["Se", -0.81, -1.83, -1.77], ["As", -1.38, 1.95, 2.67], ["As", -1.38, -1.95, 2.67], ["As", 1.38, -1.93, -2.82], ["As", 1.38, 1.93, -2.83], ["As", -0.02, 3.86, -0.01], ["As", -0.02, -3.86, -0.01], ["Se", -2.32, 3.73, 1.04], ["Se", -2.33, -3.73, 1.03], ["As", -2.16, 0.0, -4.09], ["Se", -0.71, 0.0, 4.58]], "0, not settled": [["Se", -0.85, 1.68, -1.54], ["Se", -2.16, -0.13, 1.25], ["Se", 1.02, 1.74, 1.6], ["Se", 1.03, -1.87, 1.6], ["Se", -0.72, -1.91, -1.71], ["Se", 2.36, -0.06, -1.32], ["As", -1.27, -2.01, 2.69], ["As", -1.27, 1.87, 2.88], ["As", 0.11, 3.69, 0.1], ["As", 1.48, -2.03, -2.73], ["As", 1.77, 1.84, -2.89], ["As", 0.08, -3.94, 0.18], ["As", -1.88, -0.08, -3.9], ["Se", -2.2, 3.64, 1.2], ["Se", -2.19, -3.76, 1.15], ["Se", 2.57, 3.68, -1.36]], "-2, not settled": [["Se", -1.01, 1.9, -1.43], ["As", 1.13, -1.48, -1.79], ["Se", -1.23, -1.81, -1.45], ["Se", 2.46, 0.87, -0.42], ["Se", 0.57, -1.69, 1.97], ["Se", -2.43, 0.05, 1.22], ["Se", 0.51, 1.86, 1.95], ["As", 1.1, 1.04, -2.38], ["As", -1.79, -1.74, 2.88], ["As", -0.28, -3.78, 0.47], ["As", -1.79, 1.95, 2.86], ["As", -0.1, 3.9, 0.34], ["Se", 2.15, -3.85, -0.71], ["As", -2.57, 0.1, -3.77], ["Se", 2.14, 4.04, -0.92], ["Se", -0.38, 0.11, -4.66]]}}}, "notes": {"on all the methods": ["Charges from +2 to −4 were calculated, in a supercell of 50 atoms whose images lie 9.5 Å apart. There, at one mean-value k-point, away from Γ, VASP relaxed 79 defect structures with PBEsol, and then, with r²SCAN+rVV10, the best at each charge that the defect held. A relaxation stops, often at its first step in the second functional, once it is predicted to gain under 4 meV more in the first or 8 meV in the second (16 after its first step), and that gain is counted. One that runs out of steps may have up to 50 meV left. The size correction (after Kumagai and Oba) uses a static permittivity of 13 to 101 by axis. Each of two sites of As had its own search through the charges. The numbers here are for the site As2, on which the defect costs least in PBEsol at a charge of +2.", "The levels on the other site are only for information, and are from r²SCAN+rVV10's energies, counted from HSE06's valence-band top. On As1 it costs 0.83 eV more in mid-gap, and has (+2/0) at 0.52 eV; (0/−4) at 0.69 eV.", "Only the nearest neighbours are listed, so longer bonds may be left out.", "An element's sites are numbered in the order in which the structure lists them.", "Every value leaves out spin–orbit coupling, which in r²SCAN+rVV10 hardly changes the host's gap. It is strong in the 5d shell of Ta, so any level or spin that involves that shell is less sure.", "The host was relaxed with its symmetry kept. On a coarser k-mesh that both codes took, VASP's gap with the supercell's PAW files differs from our DFT code's in HSE06 by −0.013 eV (−1.2%), and in DD-RSH-CAM by +0.009 eV (+0.9%).", "DD-RSH-CAM's share of exact exchange comes from the electronic permittivity in r²SCAN, and wasn't made self-consistent. Fitted to the screening in the random-phase approximation on r²SCAN's bands, its inverse range is 1.22 Å⁻¹.", "The search can miss a lower structure. In the quickest 59 settled defects of a random sample, twelve further random starting structures at each charge that they held lowered the least energy at some Fermi level by over 0.1 eV in 8, in r²SCAN's first supercell, and by up to 1.3 eV (26% of that gap). This record's search had no such random structures.", "These energies are the first supercell's alone, at one k-point. ", "To scale any error here, 0.1 eV is 9.4% of this crystal's gap in HSE06. The tests and other runs of ours that the methods' notes cite mostly used earlier builds of the programs."], "on r²SCAN+rVV10": ["The band edges are HSE06's, by our DFT code, 1.1 eV apart, with the top placed by VASP. Aligned by the mean electrostatic potential, HSE06's valence-band top lies 0.15 eV below r²SCAN+rVV10's, and its conduction-band bottom 0.17 eV above r²SCAN+rVV10's, whose gap is 0.74 eV with the supercell's settings. Unless it is said below, a deep level stays put while those edges move, so its depth changes by that edge's shift.", "The defect's levels aren't settled, since at a charge of −4 a rearrangement reached the far half of the cell. Started from the same rearrangement, the perfect supercell gains nothing that matters in PBEsol, so the rearrangement is the defect's own, and reaches too far for this cell.", "The study goes on without counting those runs of the defect, so none of the numbers below is settled. As the Fermi level rises through the gap, the defect's charge goes from +2 to 0, then −2. (+2/0) lies 0.73 eV above the valence-band top and 0.33 eV below the conduction-band bottom. It takes more than one electron at once (negative U), and there the charge +1 lies 0.21 eV higher. (0/−2) lies 0.76 eV above the valence-band top and 0.30 eV below the conduction-band bottom. It takes more than one electron at once (negative U), and there the charge −1 lies 0.26 eV higher.", "At a charge of +2, it has 6 Se at 2.46 to 2.67 Å, where As had 6 Se at 2.53 to 2.85 Å. At a charge of 0, it has 6 Se at 2.43 to 2.70 Å, where As had 6 Se at 2.53 to 2.85 Å. At a charge of −2, it has 6 Se at 2.58 to 2.74 Å and 2 As at 2.59 to 2.82 Å, where As had 6 Se at 2.53 to 2.85 Å, and lies 0.6 Å off the site, and one Se atom has moved 1.0 Å off its site.", "Formation energy, not settled: 0.30 eV with the Fermi level in mid-gap (−0.76 eV at the valence-band top and 0.09 eV at the conduction-band bottom), under the conditions of growth that favour the defect most, with chemical potentials, counted from the elements at 0 K, of −2.43 eV for Ta and 0.00 eV for As, in equilibrium with elemental As and solid TaSe₃ from the Materials Project. Where the energy is below zero, the defect would form until it had moved the Fermi level.", "At a charge of +1 the defect can capture an electron from the conduction-band bottom, which frees 0.54 eV. Its luminescence isn't settled, since its levels aren't, so these numbers are only for information. The atoms then move, by 8.8 amu^½ Å in mass-weighted distance, and give 0.70 eV to phonons, which is more than that, so it gives off no light. Of that relaxation, 0.03 eV is the correction for the cell's size, mostly for the ions' polarisation beyond it. The motion and its forces are only those within the cell. The two states' parabolas cross 0.01 eV up, which is the classical barrier to capture without light. Any error in HSE06's gap passes into these energies. This capture is at the level (+1/0), 0.52 eV above the valence-band top and 0.54 eV below the conduction-band bottom. That isn't among the levels above, since the state at a charge of +1 misses being stable by 0.21 eV where it comes nearest. In that state, with one unpaired electron and 54% of the atoms' spin on one Ta, it has 6 Se at 2.51 to 2.66 Å, where As had 6 Se at 2.53 to 2.85 Å.", "At a charge of −2 and −4 at least one starting structure didn't settle, or moved atoms too far out for this cell, and is left out. Where Ta has a partly filled d or f shell, its levels are less sure, since r²SCAN misplaces such a shell.", "These further numbers aren't settled. Another state at a charge of −4 isn't counted, since a rearrangement reached the far half of the cell. If it is counted, then by r²SCAN+rVV10's own states, at +2, +1, 0, −1, −2, −3 and −4, (0/−4) lies 0.32 eV below the conduction-band bottom.", "The chemical potentials rest on energies at 0 K in r²SCAN+rVV10, by our DFT code, of the elements, the host and any competing phases, each relaxed within its symmetry and searched for lower magnetic states in small cells. Those phases were picked from lists of known and predicted crystals by earlier calculations and learned potentials' estimates, so one may have been missed. Unmeasured cells that seem to be only the host with a little of the guest weren't counted.", "By these energies, which may misrank them, this crystal lies at least 14 meV per atom above another form of its formula. Competing phases that are at least four fifths that formula were raised by as much for that part of their atoms, or that difference would count many times over."], "on HSE06": ["The defect's levels aren't settled, since at a charge of −4 a rearrangement reached the far half of the cell. Started from the same rearrangement, the perfect supercell gains nothing that matters in PBEsol, so the rearrangement is the defect's own, and reaches too far for this cell. The study goes on without counting those runs of the defect, so none of the numbers below is settled.", "Our DFT code then relaxed the perfect cell and seven of the defect's structures in HSE06, on the same lattice but without dispersion forces. The perfect cell's atoms moved by up to 0.03 Å, which gained 0.09 eV, and the defect's structures were given the same moves beforehand. The valence-band top and the gap of 1.02 eV are HSE06's by our DFT code for the crystal's own cell, whose atoms were relaxed likewise, but on a k-mesh and with its symmetry kept. That narrowed the gap by 0.04 eV.", "At each structure's end our DFT code searched for a lower electronic state, with the net spin free. The atoms were held in that search, so it can miss a state that is lower only once they have moved. For the states that count it found none more than 0.03 eV lower.", "As the Fermi level rises through the gap, the defect's charge goes from +2 to −2. (+2/−2) lies 0.76 eV above the valence-band top and 0.26 eV below the conduction-band bottom. It takes more than one electron at once (negative U), and there the charge +1 lies 0.22 eV higher, 0 lies 0.01 eV higher and −1 lies 0.27 eV higher.", "Counting from the valence-band top, the study from r²SCAN+rVV10's energies, in HSE06's gap of 1.06 eV on r²SCAN's structure, has (+2/0) at 0.73 eV; (0/−2) at 0.76 eV.", "At a charge of +2, it has 6 Se at 2.42 to 2.67 Å, where As had 6 Se at 2.51 to 2.85 Å. At a charge of −2, it has 2 As at 2.57 to 2.81 Å and 6 Se at 2.57 to 2.73 Å, where As had 6 Se at 2.51 to 2.85 Å, and lies 0.6 Å off the site, and one Se atom has moved 1.0 Å off its site.", "The defect's own relaxation in HSE06 gained 0.02 eV at +2, 0.02 eV at +1, 0.05 eV at 0, 0.07 eV at −1, 0.05 eV at −2 and 0.09 eV at −4.", "At a charge of −1 the defect can capture an electron from the conduction-band bottom, which frees 0.53 eV. Its luminescence isn't settled, since its levels aren't, so these numbers are only for information. The two states' parabolas cross 0.06 eV up, which is the classical barrier to capture without light. Any error in HSE06's gap passes into these energies. This capture is at the level (−1/−2), 0.49 eV above the valence-band top and 0.53 eV below the conduction-band bottom. That isn't among the levels above, since the state at a charge of −1 misses being stable by 0.27 eV where it comes nearest. In that state, with one unpaired electron and 61% of the atoms' spin on one Ta, it has 6 Se at 2.45 to 2.66 Å, where As had 6 Se at 2.51 to 2.85 Å, and one As atom has moved 0.7 Å towards the defect's site.", "At a charge of −2 and −4 at least one starting structure didn't settle, or moved atoms too far out for this cell, and is left out. Where Ta has a partly filled d or f shell, its levels are less sure, since its starting structures and spins come from semilocal functionals, and a hybrid too can misplace such a shell. That near the conduction-band bottom, and at so high a charge, (+2/−2) may not lie in the gap at all, given the error of the correction for the cell's size.", "These further numbers aren't settled. Another state at a charge of −4 isn't counted, since a rearrangement reached the far half of the cell before the hybrid's own relaxation. If it is counted, then by HSE06's own states, at +2, +1, 0, −1, −2 and −4, (−2/−4) lies 0.21 eV below the conduction-band bottom."], "on DD-RSH-CAM": ["The defect's levels aren't settled, since at a charge of −4 a rearrangement reached the far half of the cell. Started from the same rearrangement, the perfect supercell gains nothing that matters in PBEsol, so the rearrangement is the defect's own, and reaches too far for this cell. The study goes on without counting those runs of the defect, so none of the numbers below is settled.", "Our DFT code then relaxed the perfect cell and seven of the defect's structures in DD-RSH-CAM, on the same lattice but without dispersion forces. The perfect cell's atoms moved by up to 0.02 Å, which gained 0.05 eV, and the defect's structures were given the same moves beforehand. The valence-band top and the gap of 0.94 eV are DD-RSH-CAM's by our DFT code for the crystal's own cell, whose atoms were relaxed likewise, but on a k-mesh and with its symmetry kept. That narrowed the gap by 0.02 eV. DD-RSH-CAM's share of exact exchange falls from 100% at short range to 6% at long range, which is the inverse of the crystal's electronic permittivity, and is half way between at 0.4 Å.", "At each structure's end our DFT code searched for a lower electronic state, with the net spin free. The atoms were held in that search, so it can miss a state that is lower only once they have moved. For the states that count it found none more than 0.03 eV lower.", "As the Fermi level rises through the gap, the defect's charge goes from +2 to 0, then −2. (+2/0) lies 0.72 eV above the valence-band top and 0.22 eV below the conduction-band bottom. It takes more than one electron at once (negative U), and there the charge +1 lies 0.17 eV higher. (0/−2) lies 0.72 eV above the valence-band top and 0.22 eV below the conduction-band bottom. It takes more than one electron at once (negative U), and there the charge −1 lies 0.23 eV higher.", "Counting from the valence-band top, the study from r²SCAN+rVV10's energies, in HSE06's gap of 1.1 eV, has (+2/0) at 0.73 eV; (0/−2) at 0.76 eV. That puts (+2/0) 0.33 eV and (0/−2) 0.30 eV below HSE06's conduction-band bottom.", "At a charge of +2, it has 6 Se at 2.44 to 2.67 Å, where As had 6 Se at 2.52 to 2.84 Å. At a charge of 0, it has 6 Se at 2.43 to 2.67 Å, where As had 6 Se at 2.52 to 2.84 Å. At a charge of −2, it has 2 As at 2.58 to 2.81 Å and 6 Se at 2.58 to 2.73 Å, where As had 6 Se at 2.52 to 2.84 Å, and lies 0.6 Å off the site, and one Se atom has moved 1.0 Å off its site.", "The defect's own relaxation in DD-RSH-CAM gained 0.01 eV at +2, 0.02 eV at +1, 0.03 eV at 0, 0.05 eV at −1, 0.02 eV at −2 and 0.03 eV at −4.", "At a charge of −2 the defect can capture a hole from the valence-band top, which frees 0.49 eV. Its luminescence isn't settled, since its levels aren't, so these numbers are only for information. The atoms then move, by 21.6 amu^½ Å in mass-weighted distance, and give 0.27 eV to phonons, so the emission peaks at 0.21 eV. Of that relaxation, 0.08 eV is the correction for the cell's size, mostly for the ions' polarisation beyond it. The motion and its forces are only those within the cell. By the forces that set off that motion, the phonons' mean energy is 14 meV, and so the Huang–Rhys factor is 20. That makes the band 0.14 eV wide at half its height in the cold, and 0.28 eV at 300 K. The two states' parabolas cross 0.04 eV up, which is the classical barrier to capture without light. Any error in DD-RSH-CAM's gap passes into these energies. This capture is at the level (−1/−2), 0.49 eV above the valence-band top and 0.45 eV below the conduction-band bottom. That isn't among the levels above, since the state at a charge of −1 misses being stable by 0.23 eV where it comes nearest. In that state, with one unpaired electron and 59% of the atoms' spin on one Ta, it has 6 Se at 2.45 to 2.65 Å, where As had 6 Se at 2.52 to 2.84 Å, and one As atom has moved 0.7 Å towards the defect's site.", "At a charge of −2 and −4 at least one starting structure didn't settle, or moved atoms too far out for this cell, and is left out. Where Ta has a partly filled d or f shell, its levels are less sure, since its starting structures and spins come from semilocal functionals, and a hybrid too can misplace such a shell. That near the conduction-band bottom, and at so high a charge, (0/−2) may not lie in the gap at all, given the error of the correction for the cell's size.", "These further numbers aren't settled. Another state at a charge of −4 isn't counted, since a rearrangement reached the far half of the cell before the hybrid's own relaxation. If it is counted, then by DD-RSH-CAM's own states, at +2, +1, 0, −1, −2 and −4, (−2/−4) lies 0.18 eV below the conduction-band bottom."]}, "run_times": ["HSE06 single point, with a search for lower states, in our DFT code, 2 runs (50 atoms): 131 to 231 s each on 8 vCPUs (AMD EPYC).", "HSE06 relaxation, with a search for lower states, in our DFT code, 8 runs (50 atoms): 121 to 872 s each on 8 vCPUs (AMD EPYC, Intel Xeon).", "HSE06 band edges of the host in our DFT code (10 atoms): 22 s on 16 vCPUs (AMD EPYC).", "HSE06 relaxation of the host's own cell in our DFT code (10 atoms): 69 s on 8 vCPUs (AMD EPYC).", "HSE06 band edges of the host in our DFT code (10 atoms): 39 s on 8 vCPUs (AMD EPYC).", "DD-RSH-CAM single point, with a search for lower states, in our DFT code, 2 runs (50 atoms): 186 to 393 s each on 8 vCPUs (AMD EPYC).", "DD-RSH-CAM relaxation, with a search for lower states, in our DFT code, 8 runs (50 atoms): 165 to 3,422 s each on 8 vCPUs (AMD EPYC, Intel Xeon).", "DD-RSH-CAM band edges of the host in our DFT code (10 atoms): 30 s on 16 vCPUs (AMD EPYC).", "DD-RSH-CAM relaxation of the host's own cell in our DFT code (10 atoms): 66 s on 8 vCPUs (AMD EPYC).", "DD-RSH-CAM band edges of the host in our DFT code (10 atoms): 181 s on 8 vCPUs (Intel Xeon)."]}